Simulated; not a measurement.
{"film": "amorphous In–Ga–Zn oxide (In:Ga:Zn = 1:4:1)", "defect": "one added F", "series": "Added F atoms in amorphous In–Ga–Zn oxide (In:Ga:Zn = 1:4:1), from site to site", "method": "Plane-wave PAW DFT in our DFT code, at the one k-point (¼, ¼, ¼) and at the film's own fixed lattice. r²SCAN found the structures, with the middle of a smooth cutoff at 330 eV in the searches and then at 540 eV. HSE06, DD-PBE0 and HISS are single points at those structures, at 510 eV. DD-PBE0 has 1/ε∞ = 0.294 of exact exchange, by the film's calculated ε∞, and HISS is a double range-separated hybrid. An even number of electrons was relaxed without spin, and then tested for a lower magnetic state in r²SCAN, but not in the hybrids. \"HSE06, relaxed\" is no single point, but has each structure converged again in HSE06. At each charge DFT relaxed starting structures about the site. Where a first round of those gave a form of the wanted sort, with an even number of electrons, a learned potential proposed more. The lowest form of that sort was taken, which needn't be the lowest in the cell. Where hops were searched, it then settled, step by step, into any lower minimum that it reaches with its charge kept, either over less than 0.2 eV or, if that minimum is no hop away, by a way no higher than its lowest hop. The film wasn't annealed about it. Only the ion F⁻ was searched, between the film's atoms or in the place of an O that it pushes out. The first starts lay within about 3.5 Å of the chosen O, and were followed wherever they relaxed to. A formation energy has the Fermi level at the same method's conduction edge, counts F from ½F₂ at rest, and has Kumagai and Oba's correction for a charge's images. The edges are from a 2×2×2 mesh through Γ. Electrons that spread over more than a quarter of the atoms are the band's, and give no value. Atoms' charges and spins, lengths and harmonic wavenumbers are r²SCAN's, the last with all but the defect's own atoms held. A free energy adds the ideal gases, those atoms' modes and an O₂'s spin states, less the chosen O's three modes for each O of the film that those atoms include or replace, and no other change in the film's vibrations or edges. To see whether the glass itself had relaxed, each of r²SCAN's forms was undone and relaxed, which can miss a gain. A form one hop away wasn't, and may include one. It's the end of a hop that was recorded, and others may end lower. In, Ga and Zn count as bonded to O, F or N within 2.65, 2.35 and 2.5 Å, and to Cl within 0.35 more. Two anions are bonded within 2.1 Å, or 2.3 with Cl. A metal's count of O leaves out an added O₂. Its bond to O is broken or made if it passes that length by 0.15 Å on both sides. Coordinates are in Å from the middle of the defect's anions, or from the O that has most of a lone hole, as are a form's distances to the chosen site and to other forms. The film's change leaves out any atom that is added or taken out, with its bonds.", "film's_making": "The film is modelled by 8 cubic, periodic and stoichiometric cells of 174 atoms, with no surface and no hydrogen of their own. A learned potential cooled each from a melt, at 10 K/ps from 1,900 to 700 K, at no pressure. r²SCAN relaxed the cells to zero pressure, though a cube keeps a shear stress of about 1 GPa, and aged them: it put a vacancy (neutral, and +2) or a proton at each O, or a hydride beside each metal atom, relaxed, undid that and relaxed again, and kept any form that was over 0.04 eV lower with no O–O or metal–metal bond. A wider search can still find lower ones. A sputtered or ALD film isn't made so, and its structure may differ.", "known_errors": "At 30 sites of ten such defects in three compositions, r²SCAN's search was repeated with up to twice the starts and other random shakes. Of their 55 forms, 51 kept their energy within 0.05 eV. The other four differed by 0.3 to 0.5 eV (20 to 35% of r²SCAN's mean gap), two each way, so a search can miss a lower form. In cells four times as large, relaxed again in r²SCAN at the lower cutoff and with no new search, 55 formation energies moved by 0.13 eV, and 39 levels by 0.12 (root mean squares; both about 9% of that gap). Those of charged added O, of two holes and of two trapped electrons moved by up to 0.5. At the same structures, 16 r²SCAN levels differed in VASP by 0.04 eV, and 47 formation energies by 0.08 (root mean squares; 3 and 6% of that gap).", "lab_check": "No energy or level of this defect in an amorphous film was compared with a measurement, so those and their trends with composition are unchecked. In crystals, the enthalpies of making ZnF₂ and GaF₃ from their metals' oxides and F₂, with O₂ given off, were compared with measured ones, at 298 K and with r²SCAN's harmonic modes. HSE06's were 2.5% off (0.05 eV for each F; a root mean square), within our bar of 0.2 eV, r²SCAN's and DD-PBE0's 3%, and HISS's 6%. HSE06's gap of amorphous InGaZnO₄ is 21% under measured ones, and DD-PBE0's and HISS's are 8 to 9% over.", "cell": {"atoms": "In12 Ga48 Zn12 O102", "side_Å": 12.82, "film's_density_g/cm³": 5.53}, "site": "cell 2, site 164, an O that was chosen at random, apart from its cell's others", "cell's_gap_eV": {"r²SCAN": 1.83, "HSE06": 2.99, "DD-PBE0": 4.13, "HISS": 3.94, "HSE06, relaxed": 3.02}, "calculated_static_permittivity_in_the_correction": 11.9, "charges": [{"charge": "−1", "starting_structures": "45", "it_is": "a fluoride ion", "its_anions": [{"atom": "F", "its_metals_(and_how_many_O_each_has)": "Ga at 1.94 Å (4 O), Ga at 2.19 Å (4 O), In at 2.22 Å (5 O)", "Bader_charge_e": -0.81}], "from_the_chosen_site_Å": 3.74, "film's_change": {"furthest_move": "O by 1.17 Å", "move_over_0.5_Å": "5 O and 1 Ga", "bonds_broken": "2 In–O, 2 Ga–O and 1 Zn–O", "bonds_made": "1 In–O, 3 Ga–O and 1 Zn–O"}, "atoms_within_3.5_Å_xyz": "F 0.00 0.00 0.00; Ga 1.04 0.33 -1.61; Ga -1.30 1.67 0.56; In -0.52 -2.16 0.03; O 0.48 -1.58 -1.81; O -0.25 1.41 2.00; O 2.05 1.53 -0.55; O -2.37 0.97 -0.71; O -1.35 -1.74 1.88; O -0.23 1.18 -2.69; In 1.62 2.14 1.47; O -0.40 3.13 -0.39; O 1.39 -2.90 0.48; In -0.52 -0.33 3.24; O -2.47 -2.09 -0.77; Ga -3.00 -0.52 -1.59", "its_own_atoms'_wavenumbers_cm⁻¹": [432, 348, 198], "formation_energy_eV": {"r²SCAN": -3.08, "HSE06": -3.11, "DD-PBE0": -3.67, "HISS": -3.82, "HSE06, relaxed": -3.13}, "of_which_the_images'_correction_in_r²SCAN_eV": 0.05, "to_add_for_a_free_energy_eV": {"against": "1 bar of F₂"}}], "notes": ["At charge −1, this is the form into which it settled while its hops were searched, 0.12 eV under the first search's lowest in r²SCAN.", "At charge −1, the film doesn't go back once the defect is undone, but in r²SCAN stays 0.09 eV over where it began."], "note_on_the_runs": "A run of rough relaxations has up to four, with the time of all and the steps of the longest.", "run_times": ["rough r²SCAN relaxations of a search, in our DFT code, 15 runs (174 to 175 atoms): 91 to 1,080 s each on 4 vCPUs (AMD EPYC, AMD EPYC 9755, Intel Xeon).", "relaxations with a learned potential, and not DFT (175 atoms): 7 s on one shared H100.", "r²SCAN relaxation and single point, in our DFT code, 4 runs (174 to 175 atoms): 178 to 530 s each on 8 vCPUs (AMD EPYC, AMD EPYC 9755, Intel Xeon, Intel Xeon 6975P-C).", "single points in HSE06, DD-PBE0, HISS, with the search for lower states, in our DFT code, 3 runs (174 to 175 atoms): 39 to 41 s each on one H100.", "HSE06 relaxation and single point, in our DFT code, 3 runs (174 to 175 atoms): 22 to 28 s each on one H100.", "r²SCAN force constants by finite differences, in our DFT code, 3 runs (174 to 175 atoms): 207 to 613 s each on 8 vCPUs (AMD EPYC, Intel Xeon, Intel Xeon 6975P-C).", "the molecule F₂ in each method, with its modes, in our DFT code (2 atoms): 341 s on 8 vCPUs (Intel Xeon).", "rough r²SCAN relaxations of a search, in our DFT code (174 atoms): 54 s on 8 vCPUs (AMD EPYC).", "single points in r²SCAN, HSE06, DD-PBE0, HISS, with the search for lower states, in our DFT code (174 atoms): 160 s on one H100.", "single points in HSE06, with the search for lower states, in our DFT code (174 atoms): 41 s on one H100."]}